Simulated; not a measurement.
{"title": "an adsorbed MoOCl₂ taking Cl from the terrace, and leaving as MoOCl₃, on Mo(110) with 6 Cl on the cell's terrace", "sort": "a metal adatom's uptake of a ligand, and its desorption", "process": "chemical etching, by neutral molecules or atoms in a vacuum, with no ions, light or solvent", "equation": "*MoOCl₂ + *Cl → MoOCl₃(g)", "notation": "A star marks an atom or group that is bound to the metal, and (g) one molecule in the gas. The adatom is written with every ligand that touches it, whether or not that also touches the terrace.", "surface": "Mo(110), with one Mo adatom as *MoOCl₂, and 6 further Cl on the terrace in each cell (5.4 per nm²). A learned potential relaxed 240 arrangements, and DFT 3 of the lowest that have just those ligands on the adatom, a further Cl near it and a whole terrace. The lowest that kept those ligands and the terrace in DFT is used, and another form may be lower.", "series": [{"series": "A metal's adatom takes a ligand from the terrace and desorbs (the element that it takes: Cl; the atoms of that element that it already has: 2; its other ligands, which are O atoms: 1; the atoms of that element on the cell's terrace: 6)", "what_changes": "the metal and its face", "here": "Mo on Mo(110)"}, {"series": "A metal's adatom takes a ligand from the terrace and desorbs (the metal and its face: Mo on Mo(110); the element that it takes: Cl; its other ligands, which are O atoms: 1; the atoms of that element on the cell's terrace: 6)", "what_changes": "the atoms of that element that it already has", "here": 2}, {"series": "A metal's adatom takes a ligand from the terrace and desorbs (the metal and its face: Mo on Mo(110); the element that it takes: Cl; the atoms of that element that it already has: 2; the atoms of that element on the cell's terrace: 6)", "what_changes": "its other ligands, which are O atoms", "here": 1}, {"series": "A metal's adatom takes a ligand from the terrace and desorbs (the metal and its face: Mo on Mo(110); the element that it takes: Cl; the atoms of that element that it already has: 2; its other ligands, which are O atoms: 1)", "what_changes": "the atoms of that element on the cell's terrace", "here": 6}], "method": {"slab": "The slab was cut from the bulk crystal, with 4 atomic layers. The lowest 2 are held at the bulk's places. For this record DFT relaxed all but the 32 held atoms of the slab's 74 (Mo₆₅OCl₈), in a periodic cell of 10.89 by 10.89 Å at 109° (1.12 nm²) that is 22.5 Å high.", "dft": "Plane-wave PAW DFT, with a cutoff of 540 eV (around which the plane waves fade out), a 3×3 mesh of k-points centred on Γ, Gaussian smearing of 0.2 eV and a dipole correction. Each gas is one molecule in a box, at the same cutoff. Structures were converged on r²SCAN+rVV10's own forces, to 0.03 eV/Å unless a doubt says otherwise, by our optimiser, in which a learned potential only chooses the next point. Each energy is then a single point with a search for lower electronic states, magnetic ones included. The values in rev-vdW-DF2 and RPBE are such single points on r²SCAN+rVV10's structures, and not those methods' own minima or saddles. RPBE has no dispersion term, so can put a state that dispersion binds, as it does a large adsorbed molecule, far too high.", "search": "Paths were searched with the potential PET-MAD (PET-MAD-S 1.6, learned from r²SCAN without spin), with D3(BJ) added. From 8 choices of reacting atoms it relaxed 385 poses with the bonds half made, tried to climb from 27 of them to saddles, and drove the bonds from 40 other starts, and found 45 paths, repeats included. The choices were of these sorts: with Cl pulled along the terrace; with Cl pulled off the terrace. 9 of the lowest paths were then tried in DFT. The record gives the lowest, preferring those without side reactions. Each saddle has a negative curvature in DFT, and was followed down on both sides. A lower path, or another reaction altogether, may exist. Beside those counts, a second search from 51 new starts, with another learned potential, offered DFT three further paths. Lastly, a learned potential tried 173 hops, turns and uptakes, in search of a lower route, with any minima that the terrace's symmetry or an exchange of like atoms relates taken as one. That gave none.", "zero_point_terms": "They are harmonic, from the vibrations of 9 atoms at and around the reacting bonds, with all the others held.", "warnings": "The optimiser's points go through the program's interface for dynamics, which can warn of a trajectory's energy whenever the search jumps to an unrelated structure. A real change of electronic state at a given structure shows against its single point, and is then listed as a doubt."}, "known_errors": ["This sort of step hasn't been checked against measurements. In a related check of 14 measured bonds of H, O, Cl and I atoms to metals, r²SCAN+rVV10 overbound by a mean 12% (28% in the four with a halogen), where RPBE erred by 5%.", "In 25 such steps whose site and path were searched again, from other seeds and harder, the barrier moved by a mean 0.09 eV (16%). It fell by 0.1 to 0.2 eV in four, and rose by 0.1 to 0.5 eV in six. ", "Energies are electronic ones, extrapolated to no smearing, with no zero-point, thermal or entropy terms and no spin–orbit coupling. They hold for this slab and coverage, and the slab's size wasn't varied for this case.", "The adatom stands for one that a step edge, an ion or earlier etching has supplied, and the cost of making it isn't included. Real metals often etch through a thicker reacted layer, or as dimers and trimers, which weren't calculated."], "doubts": ["The leaving molecule has an open shell, for which semilocal DFT without spin–orbit coupling is less sure. That bears only on the energies to the gas.", "Some of these results are doubtful; see the notes after them."], "reacting_bonds": {"mechanism_searched": "The adatom binds one more Cl, which may also stay bound to the terrace. The path ends at the adsorbed MoOCl₃, if that has a minimum, and the desorption is then given only as an energy.", "bonds_to_form": ["Mo65–Cl72"], "bonds_free_to_break_or_stay": ["Mo62–Cl72", "Mo57–Cl72"]}, "outcome": "Three saddles were found on the path. The step's largest rise is from intermediate 1 to the products apart. At the path's end the new ligand is on 3 terrace atoms.", "values": [{"quantity": "barrier", "definition": "The energy of saddle 3 less that of intermediate 1. It's the path's largest rise from a minimum to a later saddle. Each method takes its own largest such value, among the sound states that it calculated, so in rev-vdW-DF2 it's from the surface before the step to saddle 3.", "eV": {"r²SCAN+rVV10": 0.4, "rev-vdW-DF2": 0.38, "RPBE": 0.6}, "agreement": "The slab's 2 methods with dispersion span 0.02 eV, or 5% of r²SCAN+rVV10's value.", "zero_point_term_to_add_eV": {"r²SCAN+rVV10": -0.02}}, {"quantity": "reverse barrier", "definition": "The energy of saddle 3 less that of the path's end. It's the largest such rise on the way back from the path's end, from a minimum that has the new bond, and before any clearly lower one that lacks it.", "eV": {"r²SCAN+rVV10": 0.13, "rev-vdW-DF2": 0.12, "RPBE": 0.07}, "agreement": "The slab's 2 methods with dispersion span 0.01 eV, or 8% of r²SCAN+rVV10's value.", "zero_point_term_to_add_eV": {"r²SCAN+rVV10": -0.01}}, {"quantity": "largest rise", "definition": "Each method's own largest rise from one state to a later one, between the reactants and the products, among the states that it calculated. In r²SCAN+rVV10 it's from intermediate 1 to the products apart.", "eV": {"r²SCAN+rVV10": 5.08, "rev-vdW-DF2": 4.68, "RPBE": 2.57}, "agreement": "The slab's 2 methods with dispersion span 0.40 eV, or 8% of r²SCAN+rVV10's value.", "zero_point_term_to_add_eV": {"r²SCAN+rVV10": -0.05}}, {"quantity": "reaction energy", "definition": "The energy of the products apart less that of the surface before the step. It's negative where the step releases energy. The surface after is the lowest of 3 relaxed forms.", "eV": {"r²SCAN+rVV10": 5.03, "rev-vdW-DF2": 4.68, "RPBE": 2.53}, "agreement": "The slab's 2 methods with dispersion agree on the sign, and span 0.35 eV, or 7% of r²SCAN+rVV10's value. RPBE, without dispersion, has the same sign as r²SCAN+rVV10.", "zero_point_term_to_add_eV": {"r²SCAN+rVV10": -0.04}}, {"quantity": "reaction energy before anything leaves", "definition": "The energy of the path's end less that of the surface before the step. The path's end may not be the adsorbed product's lowest form.", "eV": {"r²SCAN+rVV10": 0.22, "rev-vdW-DF2": 0.26, "RPBE": 0.49}, "agreement": "The slab's 2 methods with dispersion agree on the sign, and span 0.04 eV, or 18% of r²SCAN+rVV10's value. RPBE, without dispersion, has the same sign as r²SCAN+rVV10.", "zero_point_term_to_add_eV": {"r²SCAN+rVV10": 0.0}}, {"quantity": "desorption energy of what leaves", "definition": "The energy of the products apart less that of the path's end. It includes the surface's relaxation afterwards, and no barrier to it was searched for. The path's end may not be the adsorbed product's lowest form.", "eV": {"r²SCAN+rVV10": 4.81, "rev-vdW-DF2": 4.42, "RPBE": 2.04}, "agreement": "The slab's 2 methods with dispersion agree on the sign, and span 0.39 eV, or 8% of r²SCAN+rVV10's value. RPBE, without dispersion, has the same sign as r²SCAN+rVV10.", "zero_point_term_to_add_eV": {"r²SCAN+rVV10": -0.03}}, {"quantity": "reaction energy to the lowest adsorbed product found", "definition": "The energy of the lowest adsorbed product found, less that of the surface before the step. It came from a later check, which compared the minima that DFT had already met with any new ones that a learned potential proposed and DFT relaxed. No path to it is given. In it the adatom is on 4 terrace atoms, and has O at 2.13 Å (on 3 terrace atoms), Cl at 2.44 Å (on 1 terrace atom), Cl at 2.44 Å (on 1 terrace atom) and Cl at 2.55 Å (on 2 terrace atoms).", "eV": {"r²SCAN+rVV10": -0.17}}, {"quantity": "desorption energy from the lowest adsorbed product found", "definition": "The energy of the products apart less that of this adsorbed product. No barrier to it was searched for.", "eV": {"r²SCAN+rVV10": 5.2, "rev-vdW-DF2": 4.79, "RPBE": 2.42}, "agreement": "The slab's 2 methods with dispersion agree on the sign, and span 0.41 eV, or 8% of r²SCAN+rVV10's value. RPBE, without dispersion, has the same sign as r²SCAN+rVV10."}], "rate_constants": {"about": "log₁₀ of rates in s⁻¹ over one saddle at one site, by harmonic transition-state theory. Each takes its method's energies, and r²SCAN+rVV10's quantum vibrations of the atoms that the zero-point terms cover, with those under 50 cm⁻¹ raised to that. The spread is that of the methods with dispersion. It isn't the whole error, since tunnelling, other paths, anharmonic motion and the other atoms' entropy are left out. None is given where a barrier is too low for the theory, or from a molecule that the method binds by under 3kT. They haven't been checked against measurements, and aren't rates of growth or etching.", "tables": [{"of": "From intermediate 1 over saddle 3. The products lie above this saddle, so the whole step can be far slower.", "rates": [{"celsius": 25, "log10_per_second": {"r²SCAN+rVV10": 6.1, "rev-vdW-DF2": 6.5, "RPBE": 2.7}, "spread_in_decades": 0.4}, {"celsius": 250, "log10_per_second": {"r²SCAN+rVV10": 8.9, "rev-vdW-DF2": 9.2, "RPBE": 7.0}, "spread_in_decades": 0.3}, {"celsius": 600, "log10_per_second": {"r²SCAN+rVV10": 10.4, "rev-vdW-DF2": 10.6, "RPBE": 9.3}, "spread_in_decades": 0.2}]}, {"of": "Backwards from the path's end over saddle 3.", "rates": [{"celsius": 25, "log10_per_second": {"r²SCAN+rVV10": 10.3, "rev-vdW-DF2": 10.4, "RPBE": 11.3}, "spread_in_decades": 0.1}, {"celsius": 250, "log10_per_second": {"r²SCAN+rVV10": 11.2, "rev-vdW-DF2": 11.3, "RPBE": 11.8}, "spread_in_decades": 0.1}, {"celsius": 600, "log10_per_second": {"r²SCAN+rVV10": 11.7, "rev-vdW-DF2": 11.8, "RPBE": 12.1}, "spread_in_decades": 0.1}]}]}, "notes": ["In the surface after the step the other adsorbed Cl atoms are in the lowest arrangement that was relaxed for this record, so the energies to the gas include their rearranging."], "states": {"about": "All of these are r²SCAN+rVV10's, unless a key names another method. An atom's number is its place in the cell, and a bonded neighbour is any atom within about 1.3 times the sum of the covalent radii, which at a saddle can be a mere contact. Energies count from the surface before the step, with any arriving gas far away. An imaginary wavenumber is from DFT's curvature along a direction that the optimiser's model gave, so its size is a lower limit. Atoms' moments are Hirshfeld's. Where a molecule has no bound empty level, its LUMO is a state of its box. A d band's centre is taken from 10 eV below the Fermi level to 5 eV above. The dipole is the whole cell's, and is positive where its positive end is on top.", "in_order": [{"state": "the surface before the step", "is": "a minimum", "energy_eV": 0.0, "lengths_Å": {"Mo65–Cl72": 4.89, "Mo62–Cl72": 2.58, "Mo57–Cl72": 2.59}, "bonded_neighbours_Å": {"Mo57": "Cl69 2.53, Cl72 2.59, 10 Mo at 2.66 to 3.26", "Mo62": "Cl72 2.58, 10 Mo at 2.63 to 3.20", "Mo65": "O66 1.87, Cl67 2.31, Cl68 2.40, Mo54 2.42, Mo50 2.82, Mo49 2.86, Mo53 3.10", "Cl72": "Mo61 2.47, Mo62 2.58, Mo57 2.59"}, "bader_charges_e": {"Mo57": 0.27, "Mo62": 0.21, "Mo65": 1.14, "Cl72": -0.61}, "work_function_eV": 5.0, "d_band_centres_from_the_fermi_level_eV": {"Mo57": -0.6, "Mo62": -0.53, "Mo65": -0.46}, "dipole_e_Å": -0.13}, {"state": "the path's start", "is": "a minimum", "energy_eV": 0.0, "lengths_Å": {"Mo65–Cl72": 4.9, "Mo62–Cl72": 2.62, "Mo57–Cl72": 2.6}, "other_bonds_since_the_reactants": "Mo62–Cl71 formed, and Mo59–Cl71 parted"}, {"state": "saddle 1", "is": "a saddle", "energy_eV": 0.34, "lengths_Å": {"Mo65–Cl72": 4.22, "Mo62–Cl72": 3.88, "Mo57–Cl72": 3.76}, "angles_deg": {"Mo62–Cl72–Mo65": 77, "Mo57–Cl72–Mo65": 123}, "imaginary_wavenumber_per_cm": 52, "bonded_neighbours_Å": {"Mo57": "Cl69 2.52, 10 Mo at 2.60 to 3.17", "Mo62": "Cl71 2.49, 10 Mo at 2.63 to 3.20", "Mo65": "O66 1.87, Cl67 2.30, Cl68 2.39, Mo54 2.40, Mo50 2.85, Mo49 2.88, Mo53 3.09", "Cl72": "Mo61 2.33"}, "bader_charges_e": {"Mo57": 0.16, "Mo62": 0.2, "Mo65": 1.17, "Cl72": -0.57}, "work_function_eV": 5.2, "dipole_e_Å": -0.25, "other_bonds_since_the_reactants": "Mo62–Cl71 formed, and Mo59–Cl71 parted"}, {"state": "intermediate 1", "is": "a minimum", "energy_eV": -0.05, "lengths_Å": {"Mo65–Cl72": 3.76, "Mo62–Cl72": 4.22, "Mo57–Cl72": 4.3}, "bonded_neighbours_Å": {"Mo57": "Cl69 2.50, 10 Mo at 2.62 to 3.16", "Mo62": "Cl71 2.49, 10 Mo at 2.58 to 3.20", "Mo65": "O66 1.87, Cl67 2.30, Cl68 2.40, Mo54 2.39, Mo50 2.87, Mo49 2.94, Mo53 3.10", "Cl72": "Mo61 2.43, Mo64 2.54, Mo49 2.64"}, "bader_charges_e": {"Mo57": 0.14, "Mo62": 0.2, "Mo65": 1.17, "Cl72": -0.59}, "moments_muB": {"cell": 0.26, "Mo57": 0.0, "Mo62": 0.0, "Mo65": 0.23, "Cl72": 0.0}, "work_function_eV": 4.98, "dipole_e_Å": -0.12, "other_bonds_since_the_reactants": "Mo49–Cl72, Mo62–Cl71 and Mo64–Cl72 formed, and Mo59–Cl71 parted"}, {"state": "saddle 2", "is": "a saddle", "energy_eV": 0.28, "lengths_Å": {"Mo65–Cl72": 3.74, "Mo62–Cl72": 4.22, "Mo57–Cl72": 4.28}, "angles_deg": {"Mo62–Cl72–Mo65": 77, "Mo57–Cl72–Mo65": 121}, "imaginary_wavenumber_per_cm": 76, "bonded_neighbours_Å": {"Mo57": "Cl69 2.50, 10 Mo at 2.61 to 3.16", "Mo62": "Cl71 2.50, 10 Mo at 2.59 to 3.18", "Mo65": "O66 1.89, Mo54 2.36, Mo50 2.70, Mo49 2.86, Mo53 3.11, Cl67 2.44, Cl68 2.44", "Cl72": "Mo61 2.44, Mo64 2.54, Mo49 2.66"}, "bader_charges_e": {"Mo57": 0.14, "Mo62": 0.2, "Mo65": 1.0, "Cl72": -0.59}, "moments_muB": {"cell": 0.45, "Mo57": 0.0, "Mo62": 0.0, "Mo65": 0.39, "Cl72": 0.0}, "work_function_eV": 4.65, "dipole_e_Å": 0.09, "other_bonds_since_the_reactants": "Mo49–Cl72, Mo55–Cl67, Mo62–Cl71 and Mo64–Cl72 formed, and Mo59–Cl71 parted"}, {"state": "intermediate 2", "is": "a minimum", "energy_eV": 0.23, "lengths_Å": {"Mo65–Cl72": 3.57, "Mo62–Cl72": 4.23, "Mo57–Cl72": 4.24}, "other_bonds_since_the_reactants": "Mo49–Cl72, Mo54–Cl67, Mo55–Cl67, Mo62–Cl71 and Mo64–Cl72 formed, and Mo59–Cl71 parted"}, {"state": "saddle 3", "is": "a saddle", "energy_eV": 0.35, "lengths_Å": {"Mo65–Cl72": 3.38, "Mo62–Cl72": 4.24, "Mo57–Cl72": 4.17}, "angles_deg": {"Mo62–Cl72–Mo65": 77, "Mo57–Cl72–Mo65": 121}, "imaginary_wavenumber_per_cm": 38, "bonded_neighbours_Å": {"Mo57": "Cl69 2.51, 10 Mo at 2.61 to 3.17", "Mo62": "Cl71 2.48, 10 Mo at 2.60 to 3.21", "Mo65": "O66 1.95, Cl68 2.42, Cl67 2.42, Mo54 2.53, Mo49 2.54, Mo50 2.69, Mo53 3.03", "Cl72": "Mo61 2.45, Mo64 2.55"}, "bader_charges_e": {"Mo57": 0.14, "Mo62": 0.19, "Mo65": 0.95, "Cl72": -0.61}, "moments_muB": {"cell": 0.36, "Mo57": 0.0, "Mo62": 0.0, "Mo65": 0.39, "Cl72": 0.01}, "work_function_eV": 4.57, "dipole_e_Å": 0.12, "other_bonds_since_the_reactants": "Mo54–Cl67, Mo62–Cl71 and Mo64–Cl72 formed, and Mo59–Cl71 parted"}, {"state": "the path's end", "is": "a minimum", "energy_eV": 0.22, "lengths_Å": {"Mo65–Cl72": 2.57, "Mo62–Cl72": 4.16, "Mo57–Cl72": 4.36}, "bonded_neighbours_Å": {"Mo57": "Cl69 2.53, 10 Mo at 2.62 to 3.17", "Mo62": "Cl71 2.49, 10 Mo at 2.60 to 3.23", "Mo65": "O66 2.17, Cl68 2.41, Cl67 2.42, Cl72 2.57, Mo49 2.44, Mo50 2.64, Mo54 2.83, Mo53 3.23", "Cl72": "Mo61 2.53, Mo65 2.57, Mo64 2.93, Mo49 2.96"}, "bader_charges_e": {"Mo57": 0.15, "Mo62": 0.19, "Mo65": 0.94, "Cl72": -0.62}, "moments_muB": {"cell": 0.34, "Mo57": 0.0, "Mo62": 0.01, "Mo65": 0.5, "Cl72": 0.01}, "work_function_eV": 4.49, "dipole_e_Å": 0.18, "other_bonds_since_the_reactants": "Mo49–Cl72, Mo52–O66, Mo54–Cl67, Mo62–Cl71 and Mo64–Cl72 formed, and Mo59–Cl71 parted"}, {"state": "the surface after the step", "is": "a minimum", "bonded_neighbours_Å": {"Mo57": "10 Mo at 2.58 to 3.18, Cl73 2.59", "Mo62": "Cl73 2.57, 10 Mo at 2.62 to 3.15"}, "bader_charges_e": {"Mo57": 0.12, "Mo62": 0.12}, "work_function_eV": 4.49, "dipole_e_Å": 0.19}, {"state": "the leaving gas", "is": "a molecule of MoOCl₃", "lengths_Å": {"Mo65–Cl72": 2.25}, "bonded_neighbours_Å": {"Mo65": "O66 1.66, Cl68 2.25, Cl72 2.25, Cl67 2.25", "Cl72": "Mo65 2.25"}, "bader_charges_e": {"Mo65": 2.15, "Cl72": -0.48}, "moments_muB": {"molecule": 1.0, "Mo65": 0.76, "Cl68": 0.12}, "homo_lumo_gap_eV": {"r²SCAN+rVV10": 1.03}}]}, "structures": {"about": "Positions in Å of the reacting groups and the atoms that hold them, with the vacuum along +z. The minima and saddles are r²SCAN+rVV10's. The slab is periodic in its plane, so two bonded atoms may be printed a cell apart.", "the path's start": "Mo49 3.58 5.14 12.59; Mo50 2.69 7.71 12.70; Mo52 4.50 2.52 12.50; Mo53 6.31 5.12 12.74; Mo54 5.50 7.76 12.57; Mo55 4.59 10.26 12.59; Mo57 -1.86 5.12 12.66; Mo61 1.01 5.02 12.57; Mo62 -0.02 7.67 12.71; Mo64 1.78 2.58 12.74; Mo65 4.60 6.89 14.63; O66 4.86 5.07 14.29; Cl67 5.65 7.91 16.42; Cl68 2.49 7.91 15.17; Cl72 -0.18 5.78 14.53", "saddle 1": "Mo49 3.57 5.17 12.58; Mo50 2.71 7.71 12.70; Mo52 4.50 2.52 12.52; Mo53 6.31 5.10 12.75; Mo54 5.51 7.76 12.58; Mo55 4.59 10.25 12.59; Mo57 -1.82 5.09 12.55; Mo61 0.91 5.13 12.72; Mo62 0.06 7.64 12.58; Mo64 1.78 2.55 12.71; Mo65 4.64 6.88 14.64; O66 4.87 5.05 14.29; Cl67 5.73 7.85 16.41; Cl68 2.55 7.92 15.17; Cl72 0.99 4.78 15.02", "saddle 2": "Mo49 3.63 5.10 12.67; Mo50 2.70 7.67 12.71; Mo52 4.51 2.52 12.52; Mo53 6.27 5.11 12.77; Mo54 5.52 7.77 12.48; Mo55 4.61 10.25 12.71; Mo57 -1.81 5.10 12.57; Mo61 0.80 5.19 12.56; Mo62 0.04 7.66 12.61; Mo64 1.86 2.57 12.88; Mo65 4.60 7.04 14.53; O66 4.95 5.19 14.38; Cl67 5.57 9.14 15.31; Cl68 2.41 7.88 15.20; Cl72 1.91 4.44 14.59", "saddle 3": "Mo49 3.58 5.12 12.53; Mo50 2.69 7.67 12.74; Mo52 4.53 2.54 12.56; Mo53 6.29 5.09 12.72; Mo54 5.51 7.74 12.68; Mo55 4.60 10.26 12.57; Mo57 -1.80 5.08 12.57; Mo61 0.81 5.17 12.59; Mo62 0.06 7.65 12.61; Mo64 1.84 2.58 12.90; Mo65 4.31 6.50 14.53; O66 4.81 4.65 14.17; Cl67 5.91 8.19 15.19; Cl68 2.46 7.87 15.27; Cl72 1.70 4.36 14.73", "the path's end": "Mo49 3.57 5.12 12.43; Mo50 2.70 7.68 12.75; Mo52 4.53 2.60 12.64; Mo53 6.30 5.12 12.69; Mo54 5.48 7.70 12.72; Mo55 4.62 10.22 12.58; Mo57 -1.80 5.08 12.58; Mo61 0.83 5.16 12.60; Mo62 0.06 7.65 12.61; Mo64 1.82 2.53 12.83; Mo65 3.93 6.23 14.58; O66 4.80 4.36 13.92; Cl67 5.83 7.60 15.19; Cl68 2.41 7.98 15.26; Cl72 1.90 4.66 14.83"}, "notes_on_the_results": {"doubts": ["At saddle 3 none of the step's own bonds is clearly forming or breaking: each is either well beyond a bond's length or little changed by the unstable mode, in which O66 moves most. So it's either a very loose saddle or that of another motion on the way, such as a group's turning. Values that rest on it are this path's, and a better path may lie lower.", "The single point of saddle 2 has a force of 0.18 eV/Å, where the run that made its structure had 0.02. That run had no spin, and the single point has moments.", "The single point of saddle 3 has a force of 0.19 eV/Å, where the run that made its structure had 0.02. That run had no spin, and the single point has moments.", "The single point of the path's end has a force of 0.29 eV/Å, where the run that made its structure had 0.01. That run had no spin, and the single point has moments."]}, "run_times": ["search for an adatom's site with the learned potential PET-MAD and D3(BJ), 2 runs (74 atoms): 524 to 876 s each on 16 vCPUs (AMD EPYC, Intel Xeon).", "r²SCAN+rVV10 relaxation, with the learned potential PET-MAD choosing the steps, 11 runs (69 to 74 atoms): 136 to 993 s each on 16 vCPUs (AMD EPYC, AMD EPYC 9755, Intel Xeon).", "r²SCAN+rVV10 single point, with a search for lower electronic states, 18 runs (69 to 74 atoms): 670 to 2,304 s each on 16 vCPUs (AMD EPYC, AMD EPYC 9755, Intel Xeon, Intel Xeon Platinum 8488C).", "r²SCAN+rVV10 relaxations of a molecule in the DFT code, from several shapes and spins (5 atoms): 846 s on 8 vCPUs (AMD EPYC).", "starts for a second search with the learned potential PET-MAD and D3(BJ), 2 runs (74 atoms): 166 to 341 s each on 8 vCPUs (AMD EPYC).", "searches for saddles and their ends with a learned potential, and not DFT, 7 runs (74 atoms): 18 to 44 s each on one shared H100.", "single points on a second search's paths with the learned potential PET-MAD and D3(BJ), 2 runs (74 atoms): 77 to 108 s each on 4 vCPUs (AMD EPYC, Intel Xeon).", "search for the step's paths with the learned potential PET-MAD and D3(BJ), 2 runs (74 atoms): 1,591 to 2,437 s each on 16 vCPUs (AMD EPYC).", "r²SCAN+rVV10 search for saddles and their ends in the DFT code, with the learned potential PET-MAD choosing the steps (74 atoms): 9,764 s on 16 vCPUs (Intel Xeon).", "relaxations with the learned potential PET-MAD and D3(BJ) (69 atoms): 361 s on 8 vCPUs (AMD EPYC).", "r²SCAN+rVV10 relaxation of a molecule in the DFT code, with the learned potential PET-MAD choosing the steps, 2 runs (5 atoms): 131 to 132 s each on 8 vCPUs (AMD EPYC).", "r²SCAN+rVV10 single point of a molecule in the DFT code, with a search for lower electronic states, 2 runs (5 atoms): 108 s each on 8 vCPUs (AMD EPYC).", "rev-vdW-DF2 single point of a molecule in the DFT code, with a search for lower electronic states (5 atoms): 83 s on 8 vCPUs (AMD EPYC).", "RPBE single point of a molecule in the DFT code, with a search for lower electronic states (5 atoms): 41 s on 8 vCPUs (AMD EPYC).", "rev-vdW-DF2 single point, with a search for lower electronic states, 2 runs (74 atoms): 423 to 441 s each on 16 vCPUs (AMD EPYC, Intel Xeon 6975P-C).", "RPBE single point, with a search for lower electronic states, 2 runs (74 atoms): 387 to 598 s each on 16 vCPUs (AMD EPYC, AMD EPYC 9755).", "rev-vdW-DF2 single points on 6 structures in the DFT code, with a search for lower electronic states (74 atoms): 1,685 s on 32 vCPUs (Intel Xeon).", "RPBE single points on 6 structures in the DFT code, with a search for lower electronic states (74 atoms): 2,177 s on 32 vCPUs (Intel Xeon).", "r²SCAN+rVV10 force constants by finite differences in the DFT code, 7 runs (69 to 74 atoms): 898 to 4,595 s each on 16 vCPUs (AMD EPYC, Intel Xeon).", "r²SCAN+rVV10 force constants by finite differences in the DFT code (5 atoms): 336 s on 8 vCPUs (AMD EPYC).", "relaxations with a learned potential, and not DFT (74 atoms): 1 s on one shared H100."]}